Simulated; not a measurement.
{"formula": "In4SnSe7", "space_group": "Pc", "property": "spin–orbit splittings at the band edges", "method": {"name": "r²SCAN with spin–orbit coupling", "program": "dft", "known_error": "In our tests on 11 semiconductors with no atom heavier than tellurium, r²SCAN's split-off energies were typically 5% under the measured ones (in Carrier and Wei, arXiv:cond-mat/0403409), while its gaps are usually too narrow, and its spin splittings have had only one test against measurement (Sakano et al., arXiv:1205.3005)."}, "notes": ["The bands, and so the gap, were made self-consistent with spin–orbit coupling, with no atom moved.", "Coordinates of k are in the reciprocal axes of the conventional cell.", "The remaining notes are on the crystal's structure and ground state.", "The gap in r²SCAN+rVV10 is typically 20 to 30% too narrow, by our tests."], "values": {"r²SCAN_gap_without_the_coupling_eV": 1.76, "r²SCAN_gap_with_the_coupling_eV": 1.74, "valence_top_at": "near k = (0.41, 0, −0.1)", "conduction_bottom_at": "Γ", "valence_spin_splitting_meV": 3, "conduction_spin_splitting_meV": 0, "conduction_spin_splitting_coefficient_α_eV_Å": 0.1}, "structure": {"cell": {"a": 8.013, "b": 7.093, "c": 13.794, "beta": 108.32}, "sites": [["In", "2a", 0, 0.0679, 0], ["In", "2a", 0.2579, 0.4186, 0.5131], ["In", "2a", 0.3891, 0.2565, 0.2511], ["In", "2a", 0.5117, 0.0804, 0.0055], ["Sn", "2a", 0.8663, 0.3442, 0.2062], ["Se", "2a", 0.1003, 0.0585, 0.2008], ["Se", "2a", 0.2118, 0.2504, 0.9211], ["Se", "2a", 0.383, 0.3975, 0.7055], ["Se", "2a", 0.5107, 0.2695, 0.4518], ["Se", "2a", 0.63, 0.0584, 0.205], ["Se", "2a", 0.738, 0.2944, 0.9653], ["Se", "2a", 0.9533, 0.2703, 0.4289]], "relaxed_in": "r²SCAN+rVV10", "starting_structure": "a guess, made by putting other elements into another crystal's structure, and relaxing or resizing it with learned potentials"}, "ground_state": {"method": "r²SCAN+rVV10", "program": "dft", "energy_above_hull_meV_per_atom": 22, "magnetic_order": "none"}, "notes_on_the_results": {"notes": ["Without the coupling, neither edge is a threefold level that lies clear of the other bands, so no split-off energy is given.", "Spins at the valence edge: the band's two branches lie 3.2 meV apart. The edge lies 0.105 Å⁻¹ from the zone-boundary point k = (0.5, 0, 0), where time reversal makes them meet, and 3.7 meV higher than the band there. That is more than the splitting, so the edge has been moved by something else, and no linear coefficient describes it.", "Spins at the conduction edge: the band's two branches lie within 1 meV of each other. Near Γ they part by 2αk, with a linear coefficient α of 0.10 eV Å roughly along [2 0 1], 0.08 along [0 1 0], and next to nothing at right angles to both. The spins circle round the point at right angles to k, in Rashba's pattern. Their component along any one axis makes up at most 63% of their squared length, with each direction of k weighted by its splitting squared. Rashba's pattern makes up 95% of the spins' squared length, with the same weights."]}, "run_times": {"this_property": ["r²SCAN single point (24 atoms, 12 k-points): 26 s on 4 vCPUs (Intel Xeon).", "r²SCAN single point (24 atoms, 60 k-points): 27 s on 16 vCPUs (AMD EPYC).", "r²SCAN single point with band energies, 2 runs (24 atoms, 12 k-points): 41 s (bands at 10 k-points) and 42 s (bands at 60 k-points) on 16 vCPUs (AMD EPYC).", "r²SCAN+SOC single point with band energies (24 atoms, 12 k-points, with a search for the band edges over many further k-points): 4.4 min on 16 vCPUs (AMD EPYC).", "Together these used 1.7 vCPU-hours."]}}